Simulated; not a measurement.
{"formula": "CsAu2UI8", "space_group": "C2/m", "property": "magnetic ground state among collinear orders", "method": {"name": "r²SCAN+rVV10", "program": "dft", "known_error": "On compounds of Ce, Yb and the actinides in our tests, it told rightly whether a magnet has a net moment or is an antiferromagnet in 29 of 41, and gave moments to 30 of 43 that have no magnetic order. Its competing phases and elements may have used any of our builds. Put on one zero, their energies agreed within 0.13 meV per atom in nine of ten, but about one magnetic run in fifty ended in another state."}, "notes": ["The moments are spins alone, and a site's is that within a sphere whose radius is about 0.4 of its atom's shortest bond.", "A label such as I1 counts that element's sites, in the structure's order.", "The values with spin–orbit coupling rest on a further run, with no atom moved and the spins started along c. All the others leave it out. A small change in an actinide's spin doesn't show that the coupling matters little.", "A partly filled 5f shell has several states in r²SCAN, and a calculation can end in one that is up to 0.1 eV per atom above the lowest, with another gap and another ranking of the magnetic orders.", "The moments on uranium are the spins alone, without the orbital moment, which opposes the spin and is usually as large or larger. The real moments on uranium, and their order, may be quite different, or they may vanish.", "r²SCAN puts the filled 5f levels of uranium too high and the empty ones too low, so the real gap may be much wider than r²SCAN's, as it was by 1.5 to 2 eV in our tests of three dioxides."], "caution": "Some of these results are doubtful; see the notes after them.", "structure": {"cell": {"a": 12.028, "b": 8.165, "c": 10.498, "beta": 100.03}, "sites": [["Cs", "2a", 0, 0, 0], ["Au", "4i", 0.2611, 0, 0.7211], ["U", "2c", 0, 0, 0.5], ["I", "4i", 0.2434, 0, 0.4713], ["I", "4i", 0.3212, 0, 0.9683], ["I", "8j", 0.0267, 0.2555, 0.698]], "relaxed_in": "r²SCAN+rVV10", "starting_structure": "a calculated one from the Alexandria database"}, "values": {"magnetic_order": "antiferromagnetic", "kind_of_order_is_decided_in_this_method": true, "net_moment_μB_per_formula_unit": 0.0, "site_moments_μB": {"U": [1.52, -1.52], "I1": [0.04, -0.04], "I3": [0.07, -0.07]}, "with_spin_orbit": {"sizes_of_spin_moments_μB": {"U": 1.37}}, "without_it_on_the_same_k_points": {"sizes_of_spin_moments_μB": {"U": 1.52}}, "list_of_orders": [{"order": "the ground state's order (spins opposed in half of the U–U pairs at 7.27 Å and none at 10.50 Å)", "energy_meV_per_magnetic_atom": -2.6}, {"order": "spins opposed in half of the U–U pairs at 7.27 Å and all at 10.50 Å", "energy_meV_per_magnetic_atom": -2.4}, {"order": "spins opposed in none of the U–U pairs at 7.27 Å and all at 10.50 Å", "energy_meV_per_magnetic_atom": -0.1}, {"order": "parallel spins", "energy_meV_per_magnetic_atom": 0}, {"order": "spins opposed in all of the U–U pairs at 7.27 Å and all at 10.50 Å", "energy_meV_per_magnetic_atom": 0.6}]}, "ground_state": {"method": "r²SCAN+rVV10", "program": "dft", "energy_above_hull_meV_per_atom": 58}, "notes_on_the_results": {"notes": ["By their coarse meshes of k-points, the list's energies can be several meV off.", "The crystal's strongest bonds, judged by their lengths, formed chains before its relaxation, and now form a three-dimensional network.", "Spins are opposed in half of the U–U pairs at 7.27 Å and in all at 8.16 Å. The spins form alternating (110) layers, 6.7 Å apart. With its spins parallel, the net moment is 1.00 μB per formula unit, which counts the spin outside the spheres too.", "This is the lowest state found from seven collinear starts. The list's distances and energies, per U, are from rougher runs with fewer k-points, on the structure relaxed from parallel spins. With the full k-points, and relaxed only where that promised a gain, this state lies 2.6 meV per U below parallel spins. Relaxing this order promised next to no gain, so its structure is the one to which the parallel start relaxed. The list leaves out further states, from +0.8 up.", "The ground state's band edges weren't searched for again with spin–orbit coupling, so its gap with that may be too wide."]}}